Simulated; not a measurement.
{"formula": "VRhSn", "space_group": "F-43m", "property": "relaxed structure and formation energy", "method": {"name": "r²SCAN", "program": "dft", "known_error": "On alloys and other crystals with few anions or none in our tests, it missed measured formation enthalpies by 0.05 eV per atom and volumes by 1.5% on average. Its competing phases and elements may have used one too. Put on one zero, their energies agreed within 0.13 meV per atom in nine of ten, but about one magnetic run in fifty ended in another state."}, "notes": ["A learned potential took the relaxation's first steps, and DFT finished it. No distortion of lower symmetry was looked for, except any that an order of spins or orbitals brings, so the crystal may be unstable against one.", "The values with spin–orbit coupling rest on a further run, with no atom moved. All the others leave it out.", "The hull is built from a list of measured and predicted phases of these elements, in the same method. Most of those were relaxed by a learned potential and then loosely by DFT, which in a few left the potential's cell as it was.", "In our tests the cohesive energies of 22 transition metals missed by 0.4 eV per atom on average, and a compound carries its elements' errors in proportion.", "The formation energy is relative to bcc V, fcc Rh and grey Sn.", "Our list of phases has no other structure of this formula, so none was compared.", "The relaxed crystal is itself among the listed phases, one from the Materials Project.", "In an intermetallic compound, boride, carbide or silicide of a transition metal, the gap in r²SCAN can be too wide as well as too narrow."], "caution": "Some of these results are doubtful; see the notes after them.", "structure": {"cell": {"a": 6.015}, "sites": [["V", "4a", 0, 0, 0], ["Rh", "4c", 0.25, 0.25, 0.25], ["Sn", "4b", 0.5, 0.5, 0.5]], "relaxed_in": "r²SCAN", "before_relaxation": {"source": "a calculated one from the Open Quantum Materials Database", "space_group": "F-43m", "cell": {"a": 6.042}, "sites": [["V", "4a", 0, 0, 0], ["Rh", "4c", 0.25, 0.25, 0.25], ["Sn", "4b", 0.5, 0.5, 0.5]]}}, "values": {"formation_energy_eV_per_atom": -0.34, "energy_above_hull_meV_per_atom": 69, "cohesive_energy_eV_per_atom": 4.8, "band_gap_eV": 0.63, "gap_is_direct": false, "least_direct_gap_eV": 1.08, "density_g_per_cm3": 8.32, "volume_Å3_per_atom": 18.13, "magnetic_order": "none", "formation_energy_with_spin_orbit_eV_per_atom": -0.339, "band_gap_with_spin_orbit_eV": 0.57, "least_direct_gap_with_spin_orbit_eV": 1.03, "dimensions_of_bonding": 3, "is_polar": false, "nearest_neighbours_Å": {"Rh–Sn": 2.6, "V–Rh": 2.6}, "neighbours": {"V": "4 Rh at 2.60 Å and 6 Sn at 3.01 Å", "Rh": "4 V at 2.60 Å and 4 Sn at 2.60 Å", "Sn": "4 Rh at 2.60 Å and 6 V at 3.01 Å"}, "lowest_mixture_of_other_formulas": [{"formula": "Rh5Sn7", "space_group": "I4mm", "share_of_atoms": 0.444, "formation_energy_eV_per_atom": -0.453, "structure_is_by_analogy": true}, {"formula": "V3Rh", "space_group": "Pm-3n", "share_of_atoms": 0.444, "formation_energy_eV_per_atom": -0.365, "structure_is_from": "the Materials Project"}, {"formula": "RhSn2", "space_group": "Fm-3m", "share_of_atoms": 0.111, "formation_energy_eV_per_atom": -0.407, "structure_is_by_analogy": true}], "energy_above_that_mixture_meV_per_atom": 69}, "notes_on_the_results": {"notes": ["With a gap as narrow as this crystal's, r²SCAN can put the wrong valley lowest, as it does in Ge.", "No moments survive from a start with parallel spins.", "The band gap is indirect, from W to X. The least direct gap lies at X."]}, "run_times": {"relaxation_and_ground_state": ["The learned potential PET-OMat, first guess at the structure, which DFT may not use (3 atoms): 15 s on 4 vCPUs (AMD EPYC).", "r²SCAN single point, 4 runs (3 atoms): from 5 s (864 k-points) to 8 s (6×6×6 k-mesh, spin-polarised) on 4 vCPUs (AMD EPYC), summing to 23 s.", "r²SCAN relaxation (3 atoms, 7×7×7 k-mesh, 4 steps): 7 s on 4 vCPUs (AMD EPYC).", "r²SCAN single point with band energies, 3 runs (3 atoms, 432 k-points): from 5 s (bands at 12 k-points) to 8 s (bands at 85 k-points) on 4 vCPUs (AMD EPYC), summing to 19 s.", "r²SCAN+SOC single point with band energies (3 atoms, 6×6×6 k-mesh, bands at 8 k-points): 8 s on 4 vCPUs (AMD EPYC).", "Together these used 4.8 vCPU-minutes."]}}